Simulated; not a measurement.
{"formula": "ZnSbO2Cl", "space_group": "P2_1/m", "property": "Bader charges", "method": {"name": "r²SCAN+rVV10, with Bader's analysis of the density", "program": "our DFT code", "known_error": "In our tests on over 100 crystals, our DFT code's and VASP's mean charges of an element differed by 0.01 e in the median, and by about 0.3 e at most, in perchlorates, where our DFT code's match a calculation with all the electrons."}, "notes": ["A Bader charge is not an oxidation state: in a salt it's usually smaller, and in an alloy it also counts how the atoms share the space.", "Our own script averages the atoms' charges, and gives any maximum of the density on a bond between two like atoms of a non-metal or metalloid to those atoms.", "The values leave out spin–orbit coupling.", "The remaining notes are on the crystal's structure and ground state.", "The gap in r²SCAN+rVV10 is typically 20 to 30% too narrow, by our tests."], "values": {"mean_charges_e": {"Zn": 1.32, "Sb": 1.95, "O": -1.29, "Cl": -0.68}, "mean_basin_volumes_Å3": {"Zn": 10.3, "Sb": 18.6, "O": 12.8, "Cl": 26.1}}, "structure": {"cell": {"a": 5.726, "b": 3.95, "c": 7.18, "beta": 83.29}, "sites": [["Zn", "2e", 0.1276, 0.25, 0.1093], ["Sb", "2e", 0.2001, 0.25, 0.6034], ["O", "2e", 0.0052, 0.25, 0.8564], ["O", "2e", 0.9536, 0.25, 0.4031], ["Cl", "2e", 0.5005, 0.25, 0.182]], "relaxed_in": "r²SCAN+rVV10", "starting_structure": "a calculated one, made by putting other elements into a structure from the Materials Project or the Crystallography Open Database and relaxing it with the learned potential PET-OMat"}, "ground_state": {"method": "r²SCAN+rVV10", "program": "our DFT code", "energy_above_hull_meV_per_atom": 14, "magnetic_order": "none"}, "run_times": {"this_property": ["Our DFT code, r²SCAN+rVV10 single point with Bader charges (10 atoms, 240 k-points): 20 s on 4 vCPUs (AMD EPYC)."]}}